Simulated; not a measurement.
{"formula": "K2CuCrSe4", "space_group": "Fddd", "property": "electric field gradients and quadrupole couplings", "method": {"name": "r²SCAN+rVV10", "program": "dft", "known_error": "In our tests on 74 crystals, none a known magnet or with a U, 83 quadrupole couplings lay typically 10% from the measured ones, but small ones can be far off, and in four salts with nearly degenerate d orbitals Fe's Mössbauer splittings were mostly 1.6 to 3 times too large."}, "notes": ["The gradients are for atoms at rest. Vzz is the tensor's principal value of largest size. A coupling is the size of eQVzz/h, for the isotope's tabulated quadrupole moment Q (Stone, IAEA, INDC(NDS)-0833, 2021).", "The gradients are those of the magnetic state, whose order, uneven filling of the orbitals or slight distortion can give a site a gradient or an asymmetry that the structure's symmetry forbids. Where it makes a site's atoms differ, the largest is given. An NQR line leaves out the hyperfine field of that order, which would split it.", "The remaining notes are on the crystal's structure and ground state.", "Without a U, r²SCAN+rVV10 can turn an insulating sulfide or selenide with moments into a metal, as r²SCAN did GaV₄S₈ in our tests, though most such metals had no gap in HSE06 either.", "r²SCAN+rVV10 can give a metal moments that are too large, or that the real one lacks, and can choose the wrong order."], "caution": "Some of these results are doubtful; see the notes after them.", "structure": {"origin_choice": 2, "cell": {"a": 5.656, "b": 12.904, "c": 23.024}, "sites": [["K", "16g", 0.125, 0.125, 0.4443], ["Cu", "8a", 0.125, 0.125, 0.125], ["Cr", "8b", 0.125, 0.125, 0.625], ["Se", "32h", 0.1091, 0.2731, 0.9321]], "relaxed_in": "r²SCAN+rVV10", "starting_structure": "a calculated one, made by putting other elements into a structure from the Materials Project or the Crystallography Open Database and relaxing it with the learned potential PET-OMat"}, "values": {"sites": {"K": {"Vzz_1e21_V_per_m2": 0.6, "asymmetry": 0.13, "isotope": "39K", "quadrupole_coupling_size_MHz": 0.879, "highest_NQR_line_MHz": 0.441}, "Cu": {"Vzz_1e21_V_per_m2": -2.74, "asymmetry": 0.28, "Vzz_axis": "along a", "isotope": "63Cu", "quadrupole_coupling_size_MHz": 14.6, "highest_NQR_line_MHz": 7.38}, "Cr": {"Vzz_1e21_V_per_m2": 1.25, "asymmetry": 0.34, "isotope": "53Cr", "quadrupole_coupling_size_MHz": 4.52, "highest_NQR_line_MHz": 2.3}, "Se": {"Vzz_1e21_V_per_m2": -9.77, "asymmetry": 0.28}}}, "ground_state": {"method": "r²SCAN+rVV10", "program": "dft", "energy_above_hull_meV_per_atom": 77, "magnetic_order": "ferromagnetic", "kind_of_order_is_decided_in_this_method": false}, "notes_on_the_results": {"notes": ["By Löwdin's projections, Cu's d orbitals hold 9.69 electrons, and dxy + dx²−y² − (dxz + dyz)/2 − dz² is −0.02, with z along the axis of Vzz. These counts move charge from anions to cations, so they compare only between sites with like neighbours, and to about 0.03 electron. A positive imbalance makes Vzz more positive, but uneven p orbitals, which aren't counted, often outweigh it.", "At K, Cr and Se, a coarser mesh of k-points may change the gradient by up to a quarter, or by 0.04 × 10²¹ V/m² where it is small.", "The remaining notes are on the crystal's structure and ground state.", "The magnetic order is undecided, since the lowest states are too close to rank with confidence."]}, "run_times": {"this_property": ["r²SCAN+rVV10 single point with electric field gradients, 2 runs (16 atoms, spin-polarised): 45 s (320 k-points) and 3.2 min (540 k-points) on 16 vCPUs.", "r²SCAN+rVV10 single point (16 atoms, 320 k-points, spin-polarised): 55 s on 16 vCPUs (AMD EPYC).", "Together these used 78 vCPU-minutes."]}}